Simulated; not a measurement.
{"formula": "Hf5ZrFe6", "space_group": "Cmmm", "property": "orbital make-up of the electronic states", "method": {"name": "r²SCAN, with Löwdin's projections of the states", "program": "our DFT code", "known_error": "In our tests on 61 crystals, our DFT code and VASP agreed within 0.05 eV on a centre and 1 point on a share nine times in ten, but another choice of orbitals often changes a share by 10 to 60% of itself, and typically moves a centre by 0.1 eV, or by 0.3 for an early metal's d and 0.7 for a metal's p."}, "notes": ["Our DFT code projects the states on free atoms' orbitals, made orthogonal by Löwdin's method, and our own script averages over energy, so counts and shares are approximate.", "A shell's centre is the mean energy of the middle 80% of its filled states, over all its element's atoms, and its marks are the means around their 10% and 90% points. Its count includes its share of the bonds, so a formally empty shell has one too.", "Energies are from the Fermi level, and states are counted down to −12 eV, or −17 for Hf 5d and Zr 4d. A shell may have gaps between its marks, so its centre is a mean and needn't be a level. Weight in a distant band can pull a mark far out, and the centre too.", "Densities of states are of both spins, and are converged to about 5%, except beside narrow peaks and in dips. Those at the Fermi level are averaged over about 0.1 eV, so beside a steep edge they take in its tail.", "The rest of the states lies in shells that aren't named, such as most elements' outer s, or in no orbital, as between the atoms. Most metals' empty p shells aren't projected on, so their neighbours' counts and shares take in part of that weight.", "These states are calculated without spin–orbit coupling, which would split Hf 5d.", "The remaining notes are on the crystal's structure and ground state.", "r²SCAN puts the magnetic metals Cr, Fe and Co too low in energy beside many of their compounds, so one that has been made can seem unstable, most of all where that element is among its competing phases.", "r²SCAN can give a metal moments that are too large, or that the real one lacks, and can choose the wrong order."], "structure": {"cell": {"a": 4.459, "b": 13.38, "c": 6.236}, "sites": [["Hf", "2a", 0, 0, 0], ["Hf", "4i", 0, 0.3333, 0], ["Hf", "4j", 0, 0.3325, 0.5], ["Zr", "2d", 0, 0, 0.5], ["Fe", "4l", 0, 0.5, 0.2489], ["Fe", "8n", 0, 0.1672, 0.2494]], "relaxed_in": "r²SCAN", "starting_structure": "a calculated one from the Alexandria database"}, "values": {"filled_shells": {"Hf 5d": {"electrons_per_atom": 3.1, "centre_eV": -2.27, "lower_mark_eV": -4.0, "upper_mark_eV": -0.9}, "Zr 4d": {"electrons_per_atom": 3.2, "centre_eV": -2.25, "lower_mark_eV": -3.9, "upper_mark_eV": -0.9}, "Fe 3d": {"electrons_per_atom": 6.9, "centre_eV": -1.52, "lower_mark_eV": -3.0, "upper_mark_eV": -0.6}}, "states_at_the_fermi_level_per_eV_per_atom": 0.33, "mean_states_per_eV_per_atom_in_ranges_from_the_fermi_level": {"−1.5 to 0 eV": 1.68, "−0.3 to 0 eV": 0.38, "0 to 0.3 eV": 0.34, "0 to 1.5 eV": 0.63}, "shares_at_the_fermi_level_percent": {"Fe 3d": 48, "Hf 5d": 25, "Zr 4d": 5, "the rest": 21}, "states_at_the_fermi_level_per_eV_per_atom_of_its_element": {"Hf 5d": 0.2, "Zr 4d": 0.21, "Fe 3d": 0.32}}, "ground_state": {"method": "r²SCAN", "program": "our DFT code", "energy_above_hull_meV_per_atom": 85, "magnetic_order": "antiferromagnetic"}, "notes_on_the_results": {"notes": ["Within 1.5 eV of the Fermi level the density of states, per eV and atom and averaged over about 0.1 eV, is highest (2.89) at −1.20 eV. It stays above half of that from −2.03 to −0.63 eV, which reaches beyond those 1.5 eV. Within 1.5 eV of the Fermi level it is lowest (0.32) at −0.10 eV."]}, "run_times": {"this_property": ["Our DFT code, r²SCAN single point with density of states (12 atoms, 486 k-points, 2,816-point k-mesh for the density of states, spin-polarised): 8.3 min on 16 vCPUs (Intel Xeon)."]}}